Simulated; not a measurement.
{"formula": "CsGa(SeO4)2", "space_group": "P-3", "property": "relaxed structure and formation energy", "method": {"name": "r²SCAN", "program": "dft", "known_error": "On oxides and halides in our tests, it missed measured formation enthalpies by 0.07 eV per atom and volumes by 1% on average. Its competing phases and elements may have used any of our builds. Put on one zero, their energies agreed within 0.13 meV per atom in nine of ten, but about one magnetic run in fifty ended in another state."}, "notes": ["A learned potential took the relaxation's first steps, and DFT finished it. No distortion of lower symmetry was looked for, except any that an order of spins or orbitals brings, so the crystal may be unstable against one.", "The hull is built from a list of measured and predicted phases of these elements, in the same method. Most of those were relaxed by a learned potential and then loosely by DFT, which in a few left the potential's cell as it was.", "A label such as O1 counts that element's sites, in the structure's order.", "The formation energy is relative to bcc Cs, α-Ga, trigonal Se and O₂ molecules.", "The gap in r²SCAN is typically 20 to 30% too narrow, by our tests."], "structure": {"cell": {"a": 4.98, "c": 9.105}, "sites": [["Cs", "1a", 0, 0, 0], ["Ga", "1b", 0, 0, 0.5], ["Se", "2d", "1/3", "2/3", 0.3141], ["O", "2d", "1/3", "2/3", 0.1364], ["O", "6g", 0.0377, 0.3344, 0.3716]], "relaxed_in": "r²SCAN", "before_relaxation": {"source": "a calculated one, made by putting other elements into a structure from the Materials Project or the Crystallography Open Database and relaxing it with the learned potential PET-OMat", "space_group": "P-3", "cell": {"a": 5.09, "c": 9.269}, "sites": [["Cs", "1a", 0, 0, 0], ["Ga", "1b", 0, 0, 0.5], ["Se", "2d", "1/3", "2/3", 0.3142], ["O", "2d", "1/3", "2/3", 0.1364], ["O", "6g", 0.0403, 0.3327, 0.3704]]}}, "values": {"formation_energy_eV_per_atom": -1.242, "energy_above_hull_meV_per_atom": 0, "cohesive_energy_eV_per_atom": 3.85, "band_gap_eV": 4.04, "gap_is_direct": false, "least_direct_gap_eV": 4.16, "density_g_per_cm3": 4.15, "volume_Å3_per_atom": 16.3, "magnetic_order": "none", "dimensions_of_bonding": 3, "is_polar": false, "nearest_neighbours_Å": {"Se–O": 1.62, "Ga–O": 1.97, "Cs–O": 3.13}, "neighbours": {"Cs": "12 O (6 at 3.13 and 6 at 3.73 Å)", "Ga": "6 O at 1.97 Å [GaO₆ octahedron]", "Se": "4 O (1 at 1.62 and 3 at 1.66 Å) [SeO₄ tetrahedron]", "O1": "1 Se at 1.62 Å and 3 Cs at 3.13 Å", "O2": "1 Se at 1.66 Å, 1 Ga at 1.97 Å (Se–O–Ga 134°) and 1 Cs at 3.73 Å"}, "shortest_distances_of_other_pairs_Å": {"Cs–Se": 4.06}, "lowest_mixture_of_other_formulas": [{"formula": "Ga2(SeO4)3", "space_group": "R-3", "share_of_atoms": 0.472, "formation_energy_eV_per_atom": -1.039, "structure_is_by_analogy": true}, {"formula": "Cs2Se2O7", "space_group": "C2/c", "share_of_atoms": 0.458, "formation_energy_eV_per_atom": -1.216, "structure_is_by_analogy": true}, {"formula": "Ga2O3", "space_group": "C2/m", "share_of_atoms": 0.069, "formation_energy_eV_per_atom": -2.087, "structure_is_from": "the Materials Project"}], "energy_above_that_mixture_meV_per_atom": -50}, "notes_on_the_results": {"notes": ["Through its 6 O, Ga shares corners with 6 Se. Through its 4 O, Se shares corners with 3 Ga. That count leaves out Cs.", "Another structure of this formula, one from OQMD in space group C2/m, lies 4 meV per atom above the crystal, which counts as a tie, and has nearly the same volume.", "No moments survive from a start with parallel spins.", "The band gap is indirect, from A to Γ. The least direct gap lies at Γ."]}, "run_times": {"relaxation_and_ground_state": ["The learned potential PET-MAD, first guess at the structure, which DFT may not use (12 atoms): 12 s on 4 vCPUs (AMD EPYC).", "r²SCAN single point, 2 runs (12 atoms): 8 s (75 k-points, spin-polarised) and 10 s (243 k-points) on 4 vCPUs (AMD EPYC).", "r²SCAN relaxation (12 atoms, 75 k-points, 4 steps): 7 s on 4 vCPUs (AMD EPYC).", "r²SCAN single point with band energies, 2 runs (12 atoms, 75 k-points): 8 s (bands at 21 k-points) and 10 s (bands at 71 k-points) on 4 vCPUs (AMD EPYC).", "Together these used 3.7 vCPU-minutes."]}}